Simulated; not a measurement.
{"series": "Loss of NH2 from Mg(NH2)Z as a radical, in the gas", "what_changes": "the ligand Z, which stays", "about": "These values are gathered from the members' own records, and the series may have further members that aren't given here. A pair of members is compared in the methods that have both. The methods disagree on it if two put it in opposite orders, each by more than any stated margin, and it's otherwise too close to tell if one is within that margin. Signs are counted likewise. A percentage is null where the mean size is within the margin. Agreement between methods doesn't show that they're right.", "quantities": [{"quantity": "the reaction's enthalpy at 298 K, in kJ/mol", "methods_and_checks": ["Single points, in Gaussian bases, on PBE0-D3(BJ) structures, with shared vibrational and spin–orbit terms. CCSD(T) is in a triple-zeta basis, with MP2's correction to quadruple zeta. A member may never have been made. The check that follows covers only the members that are marked as within it. On 36 measured main-group bond enthalpies (nearly all to H, halogens or alkyls, and none of them to Ga or In), ωB97M-V is off by a mean of 10 kJ/mol (3.1%), and passes the marks that were set beforehand."], "members": [{"member": "MgCp(NH2) (Z = Cp)", "ωB97M-V": 358.5, "PBE0-D3(BJ)": 330.5, "r²SCAN-D4": 327.1, "ωB97M(2)": 341.8, "CCSD(T)": 349.1}, {"member": "MgCl(NH2) (Z = Cl)", "ωB97M-V": 354.2, "PBE0-D3(BJ)": 327.8, "r²SCAN-D4": 324.8, "ωB97M(2)": 339.2, "CCSD(T)": 347.6}, {"member": "Mg(NH2)2 (Z = NH2, amido)", "ωB97M-V": 359.8, "PBE0-D3(BJ)": 331.8, "r²SCAN-D4": 328.0, "ωB97M(2)": 344.4, "CCSD(T)": 352.3}], "agreement": {"margin": 4.0, "all methods": {"on_each_member's_sign": {"agree": 3, "disagree": 0}, "on_each_pair's_order": {"agree": 0, "disagree": 0, "too_close_to_tell": 3}}, "PBE0-D3(BJ) against ωB97M-V": {"on_each_member's_sign": {"agree": 3, "disagree": 0}, "on_each_pair's_order": {"agree": 0, "disagree": 0, "too_close_to_tell": 3}, "mean_difference": -27.5, "mean_absolute_difference_as_percent_of_the_mean_size": 7.7, "mean_absolute_difference_in_changes_between_members_as_percent_of_their_mean_size": null}, "r²SCAN-D4 against ωB97M-V": {"on_each_member's_sign": {"agree": 3, "disagree": 0}, "on_each_pair's_order": {"agree": 0, "disagree": 0, "too_close_to_tell": 3}, "mean_difference": -30.9, "mean_absolute_difference_as_percent_of_the_mean_size": 8.6, "mean_absolute_difference_in_changes_between_members_as_percent_of_their_mean_size": null}, "ωB97M(2) against ωB97M-V": {"on_each_member's_sign": {"agree": 3, "disagree": 0}, "on_each_pair's_order": {"agree": 1, "disagree": 0, "too_close_to_tell": 2}, "mean_difference": -15.7, "mean_absolute_difference_as_percent_of_the_mean_size": 4.4, "mean_absolute_difference_in_changes_between_members_as_percent_of_their_mean_size": null}, "CCSD(T) against ωB97M-V": {"on_each_member's_sign": {"agree": 3, "disagree": 0}, "on_each_pair's_order": {"agree": 1, "disagree": 0, "too_close_to_tell": 2}, "mean_difference": -7.83, "mean_absolute_difference_as_percent_of_the_mean_size": 2.2, "mean_absolute_difference_in_changes_between_members_as_percent_of_their_mean_size": null}}}, {"quantity": "the length of the bond that breaks, in Å", "methods_and_checks": ["Relaxed in PBE0-D3(BJ), in the DFT code. On 33 measured gas-phase bond lengths, PBE0-D3(BJ) is off by a mean of 0.009 Å (0.5%), and passes the marks that were set beforehand."], "members": [{"member": "MgCp(NH2) (Z = Cp)", "PBE0-D3(BJ)": 1.889}, {"member": "MgCl(NH2) (Z = Cl)", "PBE0-D3(BJ)": 1.874}, {"member": "Mg(NH2)2 (Z = NH2, amido)", "PBE0-D3(BJ)": 1.887}]}]}